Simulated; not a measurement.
{"material": "3 layers of MoSi₂N₄, stacked as AbBcBbA CaAbAaC AbBcBbA", "series": ["3 layers of MoSi₂N₄: the stacking changes", "MoSi₂N₄ in alternating (ABA) stacking: the number of layers changes"], "method": "Plane-wave PAW DFT in VASP, with static nuclei and a dipole correction, for a free-standing stack. It's relaxed in r²SCAN+rVV10 at 550 eV and 15×15 k-points, and again in each of rev-vdW-DF2, optB86b-vdW and LDA, on that method's own lattice. The lattice is the lone layer's. HSE06-D3(BJ) gives single points on the r²SCAN+rVV10 structures, at 450 eV and 6×6 k-points. Levels are generalised Kohn–Sham ones, on the mesh and the lines of symmetry, or for HSE06 on its mesh and at the main method's edges and valleys. Spin–orbit coupling is left out unless it's named, and starts with spin were tried in r²SCAN+rVV10. Each layer's type of structure is assumed, and it may never have been made in that form. The stacking is chosen, and keeps its threefold symmetry. It needn't be the lowest. The FFT grids are set by hand, so that compared runs share them, and VASP warns wherever one is under its accurate size.", "definitions": "A stacking's letters are its planes' sites from the bottom, with capitals for the anions and a space between layers. Two layers are parallel if the sites run the same way from the first plane of each to its second. The binding energy is against the layers alone on the same lattice, per area of one interface, and a spacing is between the facing planes of atoms. The potential's step is the electrostatic potential in the vacuum above less that below, and so is positive where the dipole points up. An electron's vacuum level is that much higher below than above. The polarisation is the dipole per area, which is ε₀ times the step. The moved electrons are those that cross the middle of a gap as the layers are put together.", "known_errors": ["Against measurements, r²SCAN+rVV10's mean absolute error, as a share of their mean, is 16% for the steps of BN's and four dichalcogenides' parallel stacks of 2 to 6 layers (chiefly Wang et al., arXiv:2108.07659, and Cao et al., arXiv:2407.20303; 14 values, mostly too low; 18% in changes between like cases, with 13 of 16 the right way; mark met); 0.3% for hexagonal layers' lattice constants, against their bulk crystals' (11 values, mostly too high; 2.2% in changes between like cases, with 53 of 53 the right way; mark met); 1.6% for the distances between layers' middles, against their bulk crystals' (13 values, mostly too high; 3.4% in changes between like cases, with 67 of 67 the right way; mark met). The marks are our own, and were set beforehand.", "r²SCAN+rVV10's steps are 10% off measured ones in bilayers and 20% in thicker stacks, for BN and dichalcogenides. It puts MoS₂'s above those of WS₂, MoSe₂ and WSe₂, where the one study of all four puts it lowest.", "The LDA has no long-range dispersion. Its binding energies in an early sample of bilayers differ from r²SCAN+rVV10's by 34% (144 cases, mostly below, and 50% at worst).", "Band edges and gaps weren't checked against measurements. These methods' gaps, HSE06's included, are usually under a free layer's quasiparticle gap."], "layers": [{"layer": "MoSi₂N₄", "structure": "of MoSi₂N₄'s type", "r²SCAN+rVV10": {"own_lattice_constant_A": 2.891, "strain_percent": 0.0, "size_of_its_own_step_V": 0.0}}], "each_layer_against_the_one_below": ["parallel", "parallel"], "lattice_constant_A": {"r²SCAN+rVV10": 2.891, "rev-vdW-DF2": 2.903, "optB86b-vdW": 2.903, "LDA": 2.878}, "binding_energy_meV_per_A2": {"r²SCAN+rVV10": 26.75, "LDA": 9.09}, "spacings_from_the_bottom_A": {"r²SCAN+rVV10": [2.993, 2.993], "rev-vdW-DF2": [2.995, 2.995], "optB86b-vdW": [2.987, 2.987], "LDA": [2.996, 2.996]}, "potential's_step_mV": {"r²SCAN+rVV10": 0.0, "rev-vdW-DF2": 0.0, "optB86b-vdW": 0.0, "LDA": 0.0, "HSE06-D3(BJ)": 0.0}, "methods_agree_on_its_sign": "too small to tell", "polarisation_pC_per_m": {"r²SCAN+rVV10": 0.0, "rev-vdW-DF2": 0.0, "optB86b-vdW": 0.0, "LDA": 0.0, "HSE06-D3(BJ)": 0.0}, "rise_of_the_mean_potential_at_the_atoms_from_each_layer_to_the_next_mV": {"r²SCAN+rVV10": [-122.3, 122.3], "rev-vdW-DF2": [-128.3, 128.3], "rev-vdW-DF2 with spin–orbit coupling": [-128.4, 128.4], "optB86b-vdW": [-130.2, 130.2], "LDA": [-128.6, 128.6], "HSE06": [-118.3, 118.3]}, "electrons_moved_up_across_each_gap_1e12_per_cm2": {"r²SCAN+rVV10": [2.64, -2.64]}, "gap_eV": {"r²SCAN+rVV10": 1.746, "rev-vdW-DF2": 1.579, "rev-vdW-DF2 with spin–orbit coupling": 1.576, "optB86b-vdW": 1.58, "LDA": 1.575, "HSE06": 2.226}, "valence_and_conduction_edges_against_the_vacuum_above_eV": {"r²SCAN+rVV10": [-5.306, -3.56], "rev-vdW-DF2": [-5.411, -3.831], "rev-vdW-DF2 with spin–orbit coupling": [-5.411, -3.836], "optB86b-vdW": [-5.37, -3.79], "LDA": [-5.388, -3.813], "HSE06": [-5.718, -3.492]}, "their_places": {"r²SCAN+rVV10": ["Γ, with 6%, 87% and 6% on the layers from the bottom", "K, with 50%, 0% and 50% on the layers from the bottom"], "rev-vdW-DF2 with spin–orbit coupling": ["Γ, with 6%, 88% and 6% on the layers from the bottom", "K, with 50%, 0% and 50% on the layers from the bottom"], "HSE06": ["Γ, with 6%, 88% and 6% on the layers from the bottom", "K, with 50%, 0% and 50% on the layers from the bottom"]}, "r²SCAN+rVV10_structure": {"cell_A": [[2.5036, -1.4454, 0.0], [2.5036, 1.4454, 0.0], [0.0, 0.0, 42.0]], "fractional_positions": {"N": "0.0000 0.0000 0.1806; 0.3333 0.3333 0.2337; 0.3333 0.3333 0.2930; 0.0000 0.0000 0.3461; 0.6667 0.6667 0.4173; 0.0000 0.0000 0.4703; 0.0000 0.0000 0.5297; 0.6667 0.6667 0.5827; 0.0000 0.0000 0.6539; 0.3333 0.3333 0.7070; 0.3333 0.3333 0.7663; 0.0000 0.0000 0.8194", "Si": "0.3333 0.3333 0.1924; 0.3333 0.3333 0.3343; 0.0000 0.0000 0.4290; 0.0000 0.0000 0.5710; 0.3333 0.3333 0.6657; 0.3333 0.3333 0.8076", "Mo": "0.6667 0.6667 0.2634; 0.3333 0.3333 0.5000; 0.6667 0.6667 0.7366"}}, "run_times": ["r²SCAN+rVV10 relaxation in VASP, 3 runs (7 atoms): 217 to 227 s each on 16 vCPUs (AMD EPYC).", "r²SCAN+rVV10 relaxation in VASP (21 atoms): 1,116 s on 32 vCPUs (AMD EPYC).", "r²SCAN+rVV10 single point and bands in VASP (21 atoms): 452 s on 32 vCPUs (AMD EPYC).", "rev-vdW-DF2 relaxation in VASP, 2 runs (7 atoms): 119 to 238 s each on 8 vCPUs (AMD EPYC).", "rev-vdW-DF2 relaxation in VASP (21 atoms): 1,217 s on 32 vCPUs (AMD EPYC).", "rev-vdW-DF2 single point and bands in VASP (21 atoms): 318 s on 32 vCPUs (AMD EPYC).", "rev-vdW-DF2 single point and bands with spin–orbit coupling in VASP (21 atoms): 1,782 s on 32 vCPUs (AMD EPYC).", "optB86b-vdW relaxation in VASP, 2 runs (7 atoms): 125 to 247 s each on 8 vCPUs (AMD EPYC).", "optB86b-vdW relaxation in VASP (21 atoms): 434 s on 32 vCPUs (AMD EPYC).", "optB86b-vdW single point and bands in VASP (21 atoms): 305 s on 32 vCPUs (AMD EPYC).", "LDA relaxation in VASP, 2 runs (7 atoms): 103 to 139 s each on 8 vCPUs (AMD EPYC).", "LDA relaxation in VASP (21 atoms): 467 s on 32 vCPUs (Intel Xeon).", "LDA single point and bands in VASP (21 atoms): 231 s on 32 vCPUs (AMD EPYC).", "r²SCAN+rVV10 single points with spin in VASP (21 atoms): 1,202 s on 32 vCPUs (AMD EPYC).", "r²SCAN+rVV10 single points of the layers, together and alone, in VASP (21 atoms): 530 s on 32 vCPUs (Intel Xeon).", "HSE06-D3(BJ) single point in VASP (21 atoms): 1,533 s on 32 vCPUs (AMD EPYC)."]}